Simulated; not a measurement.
{"material": "amorphous SiO₂/largely crystalline HfO₂ with an oxide layer of 75% Tc and 25% Nb", "family": "dipole layers between amorphous silica and largely crystalline hafnia", "design": {"dopant": "Nb", "codopant": "Tc", "share": 75}, "added_cations_1e14_per_cm2": {"Nb": 1.81, "Tc": 5.44}, "method": "Learned potentials made this structure. NEP89 quenched the two films, and PET-MAD relaxed them, and then, with every mass set to 25 u, melted the middle of the stack at 5000 K, held it at 3200 K for 4.5 ps, cooled it to 1400 K in 9 ps and then to 100 K, and relaxed it. r²SCAN at 500 eV (PAW, Γ point, dipole correction) then relaxed it for up to 12 steps, towards 0.12 eV/Å. Atoms tagged 0 stayed where the potentials put them, and those tagged 2 moved as one body. The undoped stacks' and crystalline oxides' values were calculated beforehand in the DFT code, with the same PAW files. A threshold shift is the vacuum step of a blank, which is the same stack with a layer of HfO₂, less this stack's. In trials with Tc alone, no chain of bonds joined the silica to the hafnia in 8 of 11 cells. The shift of such a cell is that of two separate faces with the oxide between them, and not of a bonded gate stack.", "check_against_measurements": "This method missed its check: for six elements, differences between mean shifts were 0.32 V off, where 0.25 was allowed and predicting no change gives 0.44. That supports a large change's direction, and not its size. The other quantities are unchecked. No measured shift was compared for Nb. No measured shift was compared for Tc.", "limits": "There is no silicon channel, gate metal or fixed charge, and the layer was put at the interface by hand. The potentials have no explicit long-range electrostatics. PET-MAD's energies favour large dipoles more than r²SCAN's do, so it probably exaggerates differences between layers. The slab's free faces can set its gap. The melt's height is fixed by an assumed volume for each oxide, which the added thickness mostly repeats.", "note": "This is one small glass. Its step scatters from glass to glass by 0.6 to 1.2 V, depending on the layer, so only the mean of many is a prediction. A state's shares are as the DFT code divides it among the atoms, and another division would give other shares.", "zero_of_the_shifts": "The blank only adds HfO₂ to HfO₂, which should shift nothing, yet its vacuum step lies 0.26 ± 0.05 V from that of the stack with no layer, for an unknown cause. So the zero of these shifts is unsure by about that much, and those from the blank were mostly more negative than the measured ones.", "r2SCAN": {"vacuum_step_hafnia_less_silica_eV": -1.731, "slab_gap_eV": 1.184, "highest_filled_state_shares": {"O": 0.95, "Si": 0.01, "Hf": 0.01, "Tc": 0.0, "Nb": 0.02}, "lowest_empty_state_shares": {"O": 0.48, "Si": 0.0, "Hf": 0.03, "Tc": 0.49, "Nb": 0.0}, "threshold_shift_V": 0.231, "largest_force_left_eV_per_angstrom": 0.102, "dopants": {"Nb": {"effective_coordination_number": 4.0, "oxygen_bond_angstrom": 1.874, "share_of_its_oxygens_on_Si": 0.22, "share_of_its_oxygens_on_Hf": 0.44}, "Tc": {"effective_coordination_number": 4.03, "oxygen_bond_angstrom": 1.737, "share_of_its_oxygens_on_Si": 0.04, "share_of_its_oxygens_on_Hf": 0.54}}, "Si_O_Si_bridges": 46, "oxygens_on_one_Si": 4, "O_O_bonds": 0}, "structure_from_the_learned_potentials": {"cell_angstrom": [10.5, 10.5, 32.0], "elements": "O Si O O O O Si O O O Si O O O Si O O Si O Si O Si O O O Si O Si Si O Si Si O O O O Si O O O O O Si O O O O O Si Si Si Si O O O O O O O O Si O O Si Si Si O O Si O Si O O Hf O Hf Hf Hf Hf O Hf O Hf Hf O O Hf O Hf O Hf O Hf O O Hf O O O Hf O Hf O O O O O O O O O O Hf O O O O O O O O O O O Hf Hf Hf O Hf O O Hf O O O O Hf O Hf O Hf O O O O Tc O O O O O O O O O O Nb O O Tc Nb Tc O Tc O O O O O O Tc O O O O O O Tc", "tags": "0101000010011010010001010111010000100011110111101101010110111110100100111122112212211212121122221111122122211221212221111222122111121211122221211111111111111111111111111111111111", "positions_angstrom": [[2.121, 7.28, 5.325], [6.606, 8.537, 10.056], [10.264, 1.556, 8.06], [6.673, 5.476, 13.338], [2.691, 8.242, 7.814], [8.355, 8.876, 6.879], [4.831, 10.38, 6.209], [0.05, 10.174, 6.099], [5.654, 4.606, 11.067], [6.27, 8.581, 8.447], [0.687, 0.964, 6.836], [2.674, 9.312, 11.456], [1.603, 2.559, 9.873], [10.127, 7.461, 5.696], [1.492, 8.193, 11.441], [0.096, 8.623, 8.112], [5.405, 4.219, 6.475], [5.435, 5.95, 10.214], [1.073, 3.748, 7.665], [0.381, 2.865, 8.819], [3.674, 9.359, 5.63], [9.588, 3.351, 11.464], [3.021, 3.514, 5.802], [8.02, 9.034, 10.705], [0.8, 4.905, 5.341], [5.49, 4.619, 12.683], [4.743, 7.236, 19.594], [4.218, 2.002, 12.945], [0.868, 6.426, 5.909], [6.662, 6.96, 10.425], [1.425, 3.586, 6.089], [3.498, 0.993, 8.431], [4.831, 1.484, 5.734], [4.603, 10.494, 7.801], [9.302, 1.862, 12.095], [6.742, 6.724, 6.718], [9.913, 8.779, 6.65], [4.023, 2.496, 8.033], [3.55, 0.698, 9.994], [2.564, 4.796, 10.901], [8.58, 10.033, 13.05], [8.607, 4.592, 11.82], [6.857, 8.356, 6.961], [4.137, 6.742, 10.798], [2.018, 6.987, 12.413], [9.692, 3.381, 9.812], [8.567, 7.249, 12.675], [1.055, 6.288, 7.527], [3.147, 5.978, 11.84], [8.272, 5.666, 13.024], [1.317, 7.613, 8.417], [8.904, 8.752, 12.081], [0.813, 2.128, 5.686], [0.027, 8.768, 11.794], [2.126, 0.716, 7.579], [4.556, 0.535, 12.384], [2.94, 2.54, 12.167], [6.137, 9.443, 5.965], [2.495, 5.411, 19.696], [1.406, 7.448, 9.994], [4.027, 10.141, 11.122], [0.57, 3.684, 12.044], [4.054, 5.329, 13.031], [5.452, 5.758, 7.088], [9.213, 0.992, 13.529], [3.242, 7.932, 6.297], [4.287, 6.706, 6.481], [5.328, 9.291, 10.712], [4.372, 2.923, 6.49], [5.309, 5.519, 8.695], [1.927, 3.367, 11.246], [9.608, 2.696, 20.891], [4.577, 2.045, 22.688], [9.474, 3.343, 18.621], [2.53, 3.298, 24.654], [4.28, 4.713, 25.14], [4.042, 5.704, 21.275], [7.554, 0.622, 21.069], [4.28, 9.96, 25.153], [6.034, 5.825, 24.86], [8.177, 5.956, 20.89], [9.528, 3.295, 24.658], [0.78, 4.71, 25.14], [2.652, 8.53, 22.508], [9.175, 9.588, 17.083], [2.529, 0.573, 24.857], [9.42, 8.546, 22.509], [4.278, 8.586, 26.625], [0.065, 0.294, 16.523], [7.776, 3.337, 26.613], [6.042, 8.671, 22.528], [3.945, 9.881, 18.761], [9.53, 2.044, 26.242], [2.529, 8.546, 24.67], [4.276, 3.341, 26.611], [0.781, 9.958, 25.153], [7.902, 7.296, 19.577], [8.047, 0.616, 19.199], [8.143, 1.888, 22.909], [0.9, 5.372, 21.181], [9.059, 5.086, 14.296], [7.782, 4.71, 25.143], [0.779, 6.144, 26.671], [8.02, 4.352, 22.855], [4.28, 0.902, 26.67], [6.027, 3.3, 24.656], [6.027, 8.548, 24.67], [9.172, 9.622, 20.859], [9.924, 5.036, 19.898], [0.78, 0.9, 26.672], [0.782, 3.339, 26.611], [2.299, 8.872, 20.542], [2.53, 7.291, 26.249], [4.358, 4.633, 22.969], [7.785, 6.144, 26.674], [9.53, 0.567, 24.862], [6.032, 0.573, 24.86], [0.23, 4.407, 22.884], [7.781, 4.138, 19.498], [3.108, 1.931, 19.174], [0.798, 9.308, 23.003], [9.531, 5.823, 24.856], [9.528, 8.544, 24.668], [4.28, 6.146, 26.669], [6.044, 3.462, 22.501], [7.778, 9.958, 25.155], [6.03, 2.048, 26.24], [6.514, 8.835, 18.044], [2.705, 2.324, 22.676], [10.355, 7.902, 18.76], [0.65, 3.417, 15.208], [2.531, 2.049, 26.239], [7.778, 9.853, 23.044], [2.528, 5.825, 24.855], [4.217, 9.706, 23.077], [6.146, 5.135, 21.097], [8.547, 9.124, 18.92], [7.78, 0.899, 26.675], [9.531, 7.291, 26.249], [0.78, 8.586, 26.625], [6.032, 7.294, 26.251], [0.427, 1.866, 23.07], [7.775, 8.585, 26.627], [6.527, 2.396, 20.872], [4.394, 3.904, 20.043], [2.721, 3.642, 18.953], [1.189, 8.861, 16.413], [9.043, 4.443, 17.103], [9.708, 2.005, 17.095], [3.365, 3.997, 17.471], [6.176, 9.77, 20.886], [5.783, 5.1, 18.128], [9.996, 6.799, 21.723], [0.812, 0.214, 18.709], [4.564, 7.388, 22.171], [4.898, 10.298, 16.179], [2.272, 0.048, 19.748], [10.442, 0.542, 14.518], [3.799, 1.804, 14.523], [9.585, 2.868, 22.629], [9.453, 3.556, 15.426], [4.876, 8.425, 18.363], [5.94, 2.47, 18.209], [6.049, 3.822, 19.181], [5.433, 3.043, 13.066], [2.264, 6.554, 22.081], [9.531, 7.051, 16.14], [2.271, 0.719, 16.582], [2.21, 3.684, 21.352], [2.96, 9.573, 14.413], [3.479, 0.285, 15.43], [2.148, 0.865, 21.412], [1.015, 3.398, 18.683], [1.379, 6.186, 17.176], [8.463, 2.108, 14.485], [4.206, 7.73, 17.004], [7.594, 7.352, 22.34], [0.324, 7.493, 17.106]]}, "structure_after_r2SCAN": {"cell_angstrom": [10.5, 10.5, 32.0], "elements": "O Si O O O O Si O O O Si O O O Si O O Si O Si O Si O O O Si O Si Si O Si Si O O O O Si O O O O O Si O O O O O Si Si Si Si O O O O O O O O Si O O Si Si Si O O Si O Si O O Hf O Hf Hf Hf Hf O Hf O Hf Hf O O Hf O Hf O Hf O Hf O O Hf O O O Hf O Hf O O O O O O O O O O Hf O O O O O O O O O O O Hf Hf Hf O Hf O O Hf O O O O Hf O Hf O Hf O O O O Tc O O O O O O O O O O Nb O O Tc Nb Tc O Tc O O O O O O Tc O O O O O O Tc", "tags": "0101000010011010010001010111010000100011110111101101010110111110100100111122112212211212121122221111122122211221212221111222122111121211122221211111111111111111111111111111111111", "positions_angstrom": [[2.121, 7.28, 5.325], [6.551, 8.514, 10.052], [10.264, 1.556, 8.06], [6.604, 5.432, 13.327], [2.691, 8.242, 7.814], [8.355, 8.876, 6.879], [4.831, 10.38, 6.209], [0.05, 10.174, 6.099], [5.547, 4.572, 11.083], [6.27, 8.581, 8.447], [0.687, 0.964, 6.836], [2.615, 9.33, 11.452], [1.572, 2.552, 9.893], [10.127, 7.461, 5.696], [1.441, 8.204, 11.442], [0.096, 8.623, 8.112], [5.405, 4.219, 6.475], [5.357, 5.924, 10.224], [1.073, 3.748, 7.665], [0.381, 2.865, 8.819], [3.674, 9.359, 5.63], [9.491, 3.301, 11.417], [3.021, 3.514, 5.802], [8.003, 8.967, 10.628], [0.8, 4.905, 5.341], [5.39, 4.591, 12.701], [4.114, 6.974, 19.404], [4.103, 1.976, 12.997], [0.868, 6.426, 5.909], [6.563, 6.949, 10.471], [1.425, 3.586, 6.089], [3.498, 0.993, 8.431], [4.831, 1.484, 5.734], [4.603, 10.494, 7.801], [9.167, 1.799, 12.003], [6.742, 6.724, 6.718], [9.913, 8.779, 6.65], [4.023, 2.496, 8.033], [3.544, 0.707, 9.997], [2.416, 4.796, 10.97], [8.396, 9.967, 12.952], [8.504, 4.545, 11.751], [6.857, 8.356, 6.961], [4.041, 6.698, 10.784], [1.962, 7.015, 12.432], [9.665, 3.382, 9.779], [8.516, 7.189, 12.621], [1.055, 6.288, 7.527], [3.06, 5.975, 11.861], [8.194, 5.612, 12.964], [1.317, 7.613, 8.417], [8.837, 8.695, 12.024], [0.813, 2.128, 5.686], [-0.034, 8.762, 11.801], [2.126, 0.716, 7.579], [4.468, 0.518, 12.428], [2.846, 2.525, 12.201], [6.137, 9.443, 5.965], [1.817, 5.151, 19.629], [1.376, 7.455, 9.999], [3.984, 10.141, 11.13], [0.449, 3.587, 12.072], [3.975, 5.332, 13.049], [5.452, 5.758, 7.088], [8.988, 0.937, 13.428], [3.242, 7.932, 6.297], [4.287, 6.706, 6.481], [5.294, 9.292, 10.73], [4.372, 2.923, 6.49], [5.309, 5.519, 8.695], [1.827, 3.345, 11.286], [8.971, 2.47, 20.855], [3.891, 1.769, 22.618], [8.804, 3.158, 18.514], [1.835, 2.967, 24.592], [3.586, 4.381, 25.078], [3.372, 5.42, 21.201], [6.879, 0.331, 20.981], [3.585, 9.629, 25.091], [5.34, 5.493, 24.797], [7.51, 5.721, 20.764], [8.834, 2.964, 24.596], [0.085, 4.379, 25.078], [1.959, 8.242, 22.432], [8.685, 9.424, 16.999], [1.835, 0.241, 24.795], [8.732, 8.263, 22.433], [3.584, 8.255, 26.563], [-0.414, 0.161, 16.488], [7.081, 3.006, 26.55], [5.348, 8.398, 22.452], [3.282, 9.599, 18.664], [8.836, 1.713, 26.179], [1.835, 8.215, 24.608], [3.582, 3.009, 26.548], [0.086, 9.627, 25.091], [7.306, 7.052, 19.451], [7.411, 0.347, 19.124], [7.478, 1.549, 22.818], [0.222, 5.094, 21.149], [8.997, 4.996, 14.212], [7.087, 4.379, 25.081], [0.085, 5.813, 26.608], [7.337, 4.018, 22.821], [3.586, 0.57, 26.608], [5.332, 2.969, 24.594], [5.333, 8.217, 24.608], [8.503, 9.341, 20.786], [9.289, 4.79, 19.81], [0.086, 0.569, 26.609], [0.088, 3.008, 26.548], [1.616, 8.589, 20.465], [1.836, 6.96, 26.187], [3.671, 4.346, 22.89], [7.091, 5.813, 26.611], [8.835, 0.236, 24.8], [5.338, 0.242, 24.797], [-0.416, 4.104, 22.838], [7.125, 3.894, 19.449], [2.437, 1.694, 19.134], [0.106, 9.006, 22.942], [8.837, 5.491, 24.793], [8.834, 8.213, 24.606], [3.585, 5.814, 26.607], [5.368, 3.169, 22.421], [7.084, 9.627, 25.093], [5.336, 1.717, 26.178], [5.93, 8.649, 17.99], [2.023, 2.053, 22.608], [9.791, 7.684, 18.662], [0.316, 3.233, 15.393], [1.836, 1.718, 26.177], [7.088, 9.551, 22.976], [1.834, 5.494, 24.792], [3.527, 9.398, 23.018], [5.484, 4.854, 21.024], [7.973, 8.898, 18.788], [7.086, 0.568, 26.613], [8.837, 6.96, 26.187], [0.086, 8.255, 26.563], [5.337, 6.962, 26.188], [-0.253, 1.547, 23.013], [7.081, 8.253, 26.564], [5.877, 2.119, 20.809], [3.753, 3.646, 19.967], [2.027, 3.391, 18.894], [0.729, 8.763, 16.394], [8.485, 4.297, 17.015], [9.11, 1.821, 17.029], [2.74, 3.746, 17.438], [5.474, 9.51, 20.818], [5.164, 4.843, 18.025], [9.307, 6.506, 21.671], [0.225, 0.019, 18.657], [3.887, 7.129, 22.005], [4.388, 10.259, 16.324], [1.668, -0.219, 19.703], [10.139, 0.469, 14.498], [3.598, 1.77, 14.562], [8.905, 2.56, 22.585], [9.119, 3.454, 15.373], [4.286, 8.198, 18.221], [5.337, 2.201, 18.155], [5.386, 3.578, 19.098], [5.312, 3.027, 13.136], [1.592, 6.263, 22.04], [9.05, 6.954, 15.996], [1.775, 0.731, 16.502], [1.549, 3.395, 21.24], [2.606, 9.59, 14.396], [3.066, 0.294, 15.446], [1.528, 0.554, 21.391], [0.351, 3.164, 18.538], [0.88, 6.074, 17.054], [8.182, 2.063, 14.321], [3.709, 7.559, 16.796], [6.896, 7.075, 22.221], [-0.181, 7.373, 17.002]]}, "run_times": ["melt and quench of 2 cells with the learned potential PET-MAD, 64 runs (178 atoms): 2,289 to 5,426 s each on 4 vCPUs (AMD EPYC, Intel Xeon).", "r²SCAN relaxation, 127 runs (178 atoms): 216 to 880 s each on 16 vCPUs (AMD EPYC, Intel Xeon).", "HSE06 single point, 4 runs (178 atoms): 954 to 1,669 s each on 16 vCPUs (AMD EPYC, Intel Xeon)."]}